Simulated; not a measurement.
{"formula": "TiCoCuZn", "space_group": "F-43m", "property": "optical response and colour of a metal", "method": {"name": "r²SCAN", "program": "dft", "known_error": "In our tests on 21 metals, its reflectance near 633 nm missed the measured one by 4 percentage points in the median, but by 19 to 28 in copper, TiN and AuAl₂, and in an earlier test by 38 in VN."}, "notes": ["The spectrum is that of independent particles, without local fields or spin–orbit coupling. The free electrons' damping isn't calculated, but taken as 0.1 eV. The transitions between bands are smeared by 0.1 eV, and their lifetimes, which would smooth peaks and dips, are left out.", "A reflectance is a flat surface's at normal incidence, and the colour is that of its mirror reflection in daylight. They and ε are means over polarisations. The film is free-standing and has that mean ε, and the sunlight is AM1.5G. The sphere is far smaller than the wavelength, and a value for a range is a mean over photon energy.", "The lowest plasmon is taken as the first energy at which ε₁ rises through zero with an ε₂ under 2, or under 5 if that zero is sharp. The strongest peak of energy loss can lie far higher. Over 8 eV ε₁ often grazes zero, so the plasmon can be many eV wide, and another zero could have counted. Its energy hasn't been tested against measurement.", "The remaining notes are on the crystal's structure and ground state.", "r²SCAN puts the magnetic metals Cr, Fe and Co too low in energy beside many of their compounds, so one that has been made can seem unstable, most of all where that element is among its competing phases.", "r²SCAN can give a metal moments that are too large, or that the real one lacks, and can choose the wrong order."], "caution": "Some of these results are doubtful; see the notes after them.", "values": {"unscreened_plasma_energy_of_free_electrons_eV": 3.69, "lowest_plasmon_eV": 14.85, "interband_onset_eV": null, "reflectance_percent": {"450 nm": 48, "550 nm": 49, "633 nm": 51, "650 nm": 50}, "permittivity_at_633_nm": {"ε1": 4.4, "ε2": 20}, "interband_ε2": {"0.5 eV": 67, "0.75 eV": 42, "1 eV": 28, "1.25 eV": 22, "1.5 eV": 18, "2 eV": 20, "3 eV": 14, "5 eV": 8.1}, "colour_CIELAB": {"L*": 76, "a*": 1, "b*": 2, "C*": 2}, "sunlight_absorbed_by_an_opaque_piece_percent": 46, "daylight_through_a_10_nm_film_percent": 24, "width_of_hyperbolic_range_eV": null, "absorption_of_a_small_sphere_in_water_um2_per_um3": {"400 to 700 nm": 14, "700 to 1350 nm": 6.1}, "mean_interband_ε2_from_800_to_2500_nm": 34}, "structure": {"cell": {"a": 5.904}, "sites": [["Ti", "4a", 0, 0, 0], ["Co", "4c", 0.25, 0.25, 0.25], ["Cu", "4d", 0.75, 0.75, 0.75], ["Zn", "4b", 0.5, 0.5, 0.5]], "relaxed_in": "r²SCAN", "starting_structure": "a calculated one from the Open Quantum Materials Database"}, "ground_state": {"method": "r²SCAN", "program": "dft", "energy_above_hull_meV_per_atom": 49, "magnetic_order": "antiferromagnetic"}, "notes_on_the_results": {"notes": ["The mean ε₁ first rises through zero at 0.47 eV, but with an ε₂ of 74 that is too damped to count as a plasmon. The lowest zero that is sharp, or has little loss, is the plasmon at 14.85 eV.", "Up to 8 eV, the mean ε₂ of the transitions between bands has local peaks of 72 at 0.6 eV and 7.4 at 7.0 eV. It is already over 1 at 0.3 eV, the lowest energy that is looked at, so no onset is given. A clear window, in which it stays under 1 just above the plasmon, is looked for only where the plasmon lies under 5 eV.", "At 633 nm, depending on the polarisation, the reflectance runs from 50 to 52%, a contrast of 3 points by the unrounded values.", "The absorption of a small sphere of it in water has no strong, clear peak between 0.5 and 5 eV, but rises to 59 μm² per μm³ by 5 eV. The sphere's plasmon needs ε₁ near −3.5 and a small ε₂.", "From 2.66 eV to 3.01 eV, ε₁ is negative for one polarisation and positive for another, and that is the widest of several such stretches. But to count as hyperbolic it has to be larger in size than ε₂ in both, and no such range is 0.05 eV wide. Within that stretch it comes nearest at 2.80 eV, where ε is −1.1 + 16i along c and 2.1 + 13i along a.", "r²SCAN puts the filled d bands of Cu too high, so any transitions from them begin too low, in a true metal by some tenths of an eV. These are the figures of the magnetic order that is given, and can change much with that order. The plasma energy and colour can be far off if the moments are false. Its magnetic order, with its orbitals, has less symmetry than the structure, and so adds to any difference between polarisations. Domains, or warmth, would average that part out.", "The order of its spins splits polarisations that the structure makes alike, so its contrast between polarisations and any hyperbolic range may owe something to that order, and aren't given as values."]}, "run_times": {"this_property": ["r²SCAN single point with independent-particle optics (8 atoms, 864 k-points, 116 bands, k·p interpolation between the k-points, spin-polarised): 7.0 min on 4 vCPUs (Intel Xeon)."]}}